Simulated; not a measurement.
{"formula": "Na2S2O6·2H2O", "space_group": "Pnma", "property": "elastic stiffness", "method": {"name": "r²SCAN, from the stresses under strains of about 1% with the atoms relaxed, at 0 K", "program": "dft", "known_error": "In our tests of r²SCAN on semiconductors and insulators without moments, the bulk modulus was typically 6% from the measured one (167 crystals), and the shear modulus 4%, mostly too high (57)."}, "notes": ["The constants are the independent ones, in Voigt's notation, with x along a and y in the plane of a and b.", "The first three moduli are a polycrystal's, as Hill's means of Reuss's and Voigt's bounds, and they give the sound speeds and the Debye temperature. The hydrostatic bulk modulus is a single crystal's, in the limit of zero pressure. The minimum conductivity is Cahill's estimate of what vibrations alone would carry in the same solid fully disordered, at high temperature, and isn't the crystal's.", "An elastically stable crystal can still have unstable vibrations.", "The remaining notes are on the crystal's structure and ground state.", "The gap in r²SCAN is typically 20 to 30% too narrow, by our tests."], "caution": "The crystal's structure or ground state is in some doubt; see the notes after the results.", "values": {"bulk_modulus_GPa": 26.3, "shear_modulus_GPa": 15.9, "young_modulus_GPa": 39.7, "poisson_ratio": 0.25, "elastically_stable": true, "elastic_constants_GPa": {"C11": 41.9, "C12": 14.5, "C13": 15.8, "C22": 43.7, "C23": 22.9, "C33": 46.2, "C44": 22.6, "C55": 16.9, "C66": 16.0}, "density_g_per_cm3": 2.22, "hydrostatic_bulk_modulus_GPa": 26.1, "bulk_modulus_bounds_GPa": [26.1, 26.5], "shear_modulus_bounds_GPa": [15.5, 16.3], "universal_anisotropy_index": 0.3, "bulk_over_shear_modulus": 1.65, "young_moduli_along_x_y_z_GPa": [35.1, 31.1, 32.4], "linear_compressibilities_along_x_y_z_per_TPa": [15.8, 12.3, 10.1], "longitudinal_sound_speed_km_per_s": 4.62, "transverse_sound_speed_km_per_s": 2.67, "mean_sound_speed_km_per_s": 2.97, "debye_temperature_K": 394, "minimum_lattice_thermal_conductivity_W_per_m_K": 1.1}, "measured": ["Measured: density 2.19 g/cm³.", "Measured: density 2.189 g/cm³."], "structure": {"cell": {"a": 6.433, "b": 10.688, "c": 10.516}, "sites": [["Na", "8d", 0.0664, 0.0608, 0.1528], ["H", "8d", 0.184, 0.5671, 0.3914], ["H", "8d", 0.2139, 0.1232, 0.7713], ["S", "4c", 0.2499, 0.25, 0.5437], ["S", "4c", 0.4935, 0.25, 0.0907], ["O", "4c", 0.0867, 0.25, 0.2825], ["O", "4c", 0.1421, 0.25, 0.6666], ["O", "8d", 0.1188, 0.635, 0.561], ["O", "8d", 0.1343, 0.6353, 0.0194], ["O", "8d", 0.2516, 0.0443, 0.8113]], "relaxed_in": "r²SCAN", "starting_structure": "a calculated one from the Materials Project"}, "ground_state": {"method": "r²SCAN", "program": "dft", "energy_above_hull_meV_per_atom": 29, "magnetic_order": "none"}, "notes_on_the_results": {"notes": ["The remaining notes are on the crystal's structure and ground state.", "Learned potentials relaxed some other structures of this formula and put them higher, and DFT didn't calculate them, so one may still be lower."]}, "run_times": {"this_property": ["r²SCAN relaxation in a fixed cell for the elastic constants, 7 runs (64 atoms, 24 k-points): from 48 s to 87 s (both of those: 7 steps) on 16 vCPUs (Intel Xeon), summing to 7.3 min."]}}